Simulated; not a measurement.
{"film": "amorphous Ga₂O₃", "guest": "Ca", "charge": "+2", "method": "Plane-wave PAW DFT in our DFT code, at Γ, in fixed periodic cells with one added atom of the guest. Many starts were proposed by a learned potential, and r²SCAN found every structure here, with a cutoff of 330 eV, coarse grids and a held total spin. Energies are single points at those structures, with a free spin and the program's search for lower electronic states, in r²SCAN, r²SCAN+rVV10 and PBEsol at 570 eV, and in HSE06 and DD-PBE0 at 510 eV. (The cutoffs are smooth, and the program's warnings quote their upper ends, 10% higher.) Another method may prefer another site, spin or path than r²SCAN's. DD-PBE0 is PBE0 with 1/ε∞ of exact exchange, here 0.29. A full shell with a wide gap was tested for a magnetic state only in r²SCAN. There is no spin–orbit coupling, and no thermal or zero-point term. A cell's highest filled and lowest empty Kohn–Sham levels are given where they lie at the guest, shifted for its images, which can put them outside the gap.", "cells": "The film is modelled by 6 periodic cells, with no surface, which were chosen from 8 for a low energy and a wide gap. First the learned potential PET-MAD-S 1.6 quenched them from the melt at a median rate of about 50 K/ps, with springs to keep hot anions from pairing. r²SCAN, in an earlier build of our DFT code, then aged each by keeping whichever of over 100 local disturbances lowered it, and r²SCAN+rVV10 relaxed it to zero stress. This record uses 2 of them.", "check_against_measurements": "This film and charge haven't been checked. In the method's main check, which it missed, singly charged ions' barriers in SiO₂ and As₂Se₃ were about a quarter too low. Six looser comparisons were from 56% too low to 31% too high, and four disputed or doubtful measurements were missed by factors of 2 to 9.", "known_errors": "Cells' barriers scatter by a median 21% of their mean. A missed chain leaves a barrier too high, and a missed site too low. Searched twice as hard from another seed, 11 barriers under 2.8 eV moved by a mean of 7% (37% at worst). Higher ones are usually too high: 11 moved by a mean of 12% (39% at worst), mostly downwards. The RPA, at r²SCAN's structures, differed from 113 full shells' barriers by a mean of 4%, and VASP's r²SCAN from 14 barriers by 1%. In cells four times as large, 9 barriers at charge +1 moved by a mean of 1.4%, and 3 other saddles weren't found again. Real films have rarer and deeper traps, and other defects, than a few small cells do.", "film_alone": {"atoms_in_a_cell": {"Ga": 42, "O": 63}, "density_g_per_cm3": 5.33, "r²SCAN_permittivity_at_Γ_as_a_median_of_three_cells": {"static": 11.27, "optical": 3.47}, "gap_at_Γ_eV": {"r²SCAN": 2.6, "r²SCAN+rVV10": 2.55, "PBEsol": 1.95, "HSE06": 3.78, "DD-PBE0": 4.93}}, "definitions": "A cell's barrier is the highest top on the lowest chain of hops found that takes the guest from its lowest site to a site at least 10 Å away, and counts from the lowest site. The search, in r²SCAN, pulled the guest from the low sites in many directions, ran elastic bands between some of them, converged the saddles that mattered, and relaxed to both sides of each. The other methods were run only at the first site and r²SCAN's one or two highest tops, so they can miss their own highest. It's that atom's own barrier, with no field and no other defect. The charge is the whole cell's, and the barrier has no correction for its images. The film's strain energy is that of its atoms as they stand, with the guest taken away, over the untouched film. Its lasting change compares the last site with the first, each emptied and relaxed. Two of the film's atoms count as bonded up to 0.33 Å over their covalent radii's sum, unless both are Si, Ge, B or P and they share two or more N, O or C neighbours. A bond is listed as broken or made only if their distance also changes by over 0.5 Å, and a metal's contacts with metals, Si or Ge aren't listed.", "this_charge's_mean_energy_over_the_stablest_at_mid-gap_eV": {"r²SCAN": 0.0, "HSE06": 0.0}, "mean_barrier_eV": {"r²SCAN": 3.36, "r²SCAN+rVV10": 3.39, "PBEsol": 3.13, "HSE06": 3.37, "DD-PBE0": 3.36}, "methods_spread_percent_of_r²SCAN's": 8, "methods_agree_on_the_cells'_order": true, "rates": {"about": "log₁₀ of the rate a second of such a move, from each method's mean barrier, with an assumed prefactor of 10¹³ a second, no field, and the film and the charge unchanged. An error of 0.2 eV is 1.5 powers of ten at 400 °C.", "100 °C": {"r²SCAN": -32.4, "r²SCAN+rVV10": -32.8, "PBEsol": -29.3, "HSE06": -32.5, "DD-PBE0": -32.4, "r²SCAN's_slowest_and_fastest_cells": [-40.0, -24.9]}, "400 °C": {"r²SCAN": -12.2, "r²SCAN+rVV10": -12.4, "PBEsol": -10.4, "HSE06": -12.2, "DD-PBE0": -12.2, "r²SCAN's_slowest_and_fastest_cells": [-16.4, -8.0]}}, "by_cell": {"cell 1": {"search": "7 paths that a learned potential proposed, 191 pulls and 9 bands met 84 sites and 21 converged saddles, in 8,609 force calls, of which the last 5,008 gained little or nothing.", "barrier_eV": {"r²SCAN": 3.93, "r²SCAN+rVV10": 3.96, "PBEsol": 3.68, "HSE06": 3.94, "DD-PBE0": 3.92}, "r²SCAN": {"lowest_site": {"film's_bonds_changed": {"broken": {"Ga–O": 5}, "made": {"Ga–O": 3}}, "neighbours_Å": "O 2.23, O 2.31, O 2.37, O 2.48, O 2.51", "guest's_Bader_charge_e": 1.63, "cell's_moment_μB": 0, "film's_strain_energy_eV": 2.75, "atoms_within_3.6_Å_of_the_guest_xyz": "O -0.49 -1.69 -1.36; O -1.90 0.83 1.01; O -0.61 -1.81 1.41; O -1.47 1.15 -1.62; O 2.47 -0.46 -0.13; O 1.61 0.27 -2.65; Ga -2.04 2.34 -0.33; Ga 0.63 -1.40 -2.74; Ga -0.43 -3.12 -0.03; O 1.87 -0.70 2.50; O 1.44 -3.04 0.54; O 0.10 2.08 2.72; Ga 1.23 -2.42 2.29; Ga 1.60 1.11 2.98; Ga -3.05 0.26 -1.88"}, "highest_top": {"distance_from_the_lowest_site_Å": 5.7, "film's_bonds_changed_since_then": {"broken": {"Ga–O": 6}, "made": {"Ga–O": 5}}, "neighbours_Å": "O 2.15, O 2.17, O 2.19, O 2.25, O 2.27, O 2.92", "guest's_Bader_charge_e": 1.53, "cell's_moment_μB": 0, "film's_strain_energy_eV": 4.58, "atoms_within_3.6_Å_of_the_guest_xyz": "O 0.09 -2.11 0.37; O 0.00 1.60 -1.47; O -2.16 0.25 -0.22; O 2.20 0.23 -0.37; O 0.55 0.91 2.01; Ga -1.76 -2.03 0.67; Ga -2.06 1.93 0.53; Ga 1.73 1.02 -2.07; Ga 2.25 1.23 1.39; O -1.65 -0.97 2.21; Ga 2.71 -1.51 0.28; Ga -0.16 -0.35 3.09; O -0.80 3.27 0.42; O 1.43 -0.34 -3.23; Ga -3.14 -0.49 -1.65; Ga -1.15 1.80 -2.89"}, "hops": [{"top_eV": 0.76, "neighbours_at_the_top_Å": "O 2.33, O 2.34, O 2.37, O 2.49, O 2.63, O 2.71, O 2.98", "next_site_eV": 0.28, "neighbours_there_Å": "O 2.32, O 2.47, O 2.51, O 2.53, O 2.55, O 2.56, O 2.69, Ga 2.87", "guest_moves_Å": 0.6, "film's_largest_move_Å": 1.5, "lesser_sites_passed": 1}, {"top_eV": 1.58, "neighbours_at_the_top_Å": "O 2.11, O 2.23, O 2.35, O 2.49, O 2.59, O 2.86", "next_site_eV": 0.55, "neighbours_there_Å": "O 2.17, O 2.27, O 2.29, O 2.34, O 2.56, O 2.56", "guest_moves_Å": 4.7, "film's_largest_move_Å": 1.1, "lesser_sites_passed": 2}, {"top_eV": 1.45, "neighbours_at_the_top_Å": "O 2.14, O 2.17, O 2.23, O 2.88", "next_site_eV": 0.0, "neighbours_there_Å": "O 2.23, O 2.26, O 2.29, O 2.33, O 2.83", "guest_moves_Å": 2.8, "film's_largest_move_Å": 1.1, "lesser_sites_passed": 2}, {"top_eV": 3.93, "neighbours_at_the_top_Å": "O 2.15, O 2.17, O 2.19, O 2.25, O 2.27, O 2.92", "next_site_eV": 2.9, "neighbours_there_Å": "O 2.20, O 2.22, O 2.34, O 2.38, O 2.38, O 2.52, O 2.89, O 2.98", "guest_moves_Å": 4.2, "film's_largest_move_Å": 1.1, "lesser_sites_passed": 2}, {"top_eV": 3.92, "neighbours_at_the_top_Å": "O 2.15, O 2.22, O 2.23, O 2.43, O 2.68, O 2.70, O 2.88", "next_site_eV": 1.02, "neighbours_there_Å": "O 2.26, O 2.28, O 2.31, O 2.31, O 2.41, O 2.44, O 2.46, O 2.50", "guest_moves_Å": 3.6, "film's_largest_move_Å": 0.9}, {"top_eV": 3.54, "neighbours_at_the_top_Å": "O 2.14, O 2.17, O 2.26, O 2.32, O 2.36, O 2.69", "next_site_eV": 0.22, "neighbours_there_Å": "O 2.29, O 2.32, O 2.41, O 2.46, O 2.46", "guest_moves_Å": 4.9, "film's_largest_move_Å": 1.8, "lesser_sites_passed": 3}], "film's_bonds_changed_at_the_end": {"broken": {"Ga–O": 2}, "made": {"Ga–O": 1}}, "lasting_change_in_the_film_eV": 0.01}}, "cell 2": {"search": "13 paths that a learned potential proposed, 243 pulls and 12 bands met 123 sites and 49 converged saddles, in 10,028 force calls, of which the last 4,913 gained little or nothing.", "barrier_eV": {"r²SCAN": 2.8, "r²SCAN+rVV10": 2.82, "PBEsol": 2.58, "HSE06": 2.8, "DD-PBE0": 2.8}, "r²SCAN": {"lowest_site": {"film's_bonds_changed": "none", "neighbours_Å": "O 2.23, O 2.41, O 2.56, O 2.58, O 2.59, O 2.63, O 2.68", "guest's_Bader_charge_e": 1.64, "cell's_moment_μB": 0, "film's_strain_energy_eV": 1.81, "atoms_within_3.6_Å_of_the_guest_xyz": "O 2.17 0.52 0.10; O -1.43 1.38 1.36; O -0.33 0.26 -2.53; O -0.08 2.42 -0.89; O -1.86 -1.40 1.13; O 0.20 -2.61 -0.31; O 0.73 -1.56 2.06; Ga -1.69 -2.57 -0.29; Ga -1.06 3.02 0.52; Ga -2.90 0.12 1.62; O 0.89 2.77 1.67; Ga -0.87 2.11 -2.47; O 2.01 -1.49 -2.31; Ga 2.43 2.26 0.78; Ga -0.51 1.47 3.06; Ga 3.23 -0.73 1.00; O -2.64 -1.67 -1.52; Ga -2.21 -0.37 -2.76; Ga -1.07 -1.91 2.82"}, "highest_top": {"distance_from_the_lowest_site_Å": 5.1, "film's_bonds_changed_since_then": {"broken": {"Ga–O": 4}, "made": {"Ga–O": 5}}, "neighbours_Å": "O 2.27, O 2.31, O 2.35, O 2.47, O 2.50, O 2.54", "guest's_Bader_charge_e": 1.62, "cell's_moment_μB": 0, "film's_strain_energy_eV": 4.9, "atoms_within_3.6_Å_of_the_guest_xyz": "O 1.43 -0.68 -1.62; O -1.23 1.81 -0.75; O -1.61 -0.86 -1.48; O 1.63 -1.67 0.81; O 2.11 1.32 0.25; O -0.35 -0.19 2.50; Ga 0.76 -1.62 2.37; O -2.23 -1.75 1.16; Ga 2.69 0.51 -1.40; Ga 1.53 -2.48 -1.01; O -0.31 -3.15 -0.41; Ga -3.14 -0.61 -0.50; Ga -1.46 1.66 -2.44; O -0.94 2.66 1.71; O -3.20 0.78 0.75; Ga -2.34 2.43 0.55; Ga -1.24 -2.63 -2.03; Ga -0.85 1.51 3.11"}, "hops": [{"top_eV": 1.54, "neighbours_at_the_top_Å": "O 2.24, O 2.34, O 2.35, O 2.45, O 2.61", "next_site_eV": 1.03, "neighbours_there_Å": "O 2.29, O 2.34, O 2.39, O 2.44, O 2.46, O 2.54, O 2.80", "guest_moves_Å": 1.8, "film's_largest_move_Å": 2.6, "lesser_sites_passed": 4}, {"top_eV": 2.8, "neighbours_at_the_top_Å": "O 2.27, O 2.31, O 2.35, O 2.47, O 2.50, O 2.54", "next_site_eV": 0.64, "neighbours_there_Å": "O 2.26, O 2.32, O 2.33, O 2.40, O 2.40, O 2.46", "guest_moves_Å": 3.9, "film's_largest_move_Å": 2.5, "lesser_sites_passed": 1}, {"top_eV": 1.05, "top_is": "the highest point of a pull or a band, as no saddle converged", "neighbours_at_the_top_Å": "O 2.22, O 2.33, O 2.43, O 2.44, O 2.44, O 2.65, Ga 2.77, O 2.82, O 2.85", "next_site_eV": 0.63, "neighbours_there_Å": "O 2.26, O 2.28, O 2.29, O 2.41, O 2.41, O 2.59", "guest_moves_Å": 0.2, "film's_largest_move_Å": 0.4}, {"top_eV": 1.06, "neighbours_at_the_top_Å": "O 2.24, O 2.24, O 2.25, O 2.42, O 2.75, O 2.86, O 2.97", "next_site_eV": 0.29, "neighbours_there_Å": "O 2.18, O 2.20, O 2.28, O 2.33, O 2.33, O 2.61", "guest_moves_Å": 2.3, "film's_largest_move_Å": 1.2, "lesser_sites_passed": 1}, {"top_eV": 1.35, "neighbours_at_the_top_Å": "O 2.17, O 2.17, O 2.17, O 2.64, O 3.01", "next_site_eV": 0.0, "neighbours_there_Å": "O 2.23, O 2.41, O 2.56, O 2.58, O 2.59, O 2.63, O 2.68", "guest_moves_Å": 3.8, "film's_largest_move_Å": 1.3}], "film's_bonds_changed_at_the_end": "none", "lasting_change_in_the_film_eV": 0.0}}}, "doubts": ["Some of these results are doubtful; see the notes after them."], "notes_on_the_results": {"doubts": ["In cell 2 the guest leaves the film damaged, so a lower way probably exists, which may be a collective one."]}, "run_times": ["further relaxations at one charge, in r²SCAN at the searches' cutoff, in our DFT code, 2 runs (106 atoms): 668 to 1,736 s each on 8 vCPUs (AMD EPYC, Intel Xeon).", "a stretch of the search for hops, in r²SCAN at the searches' cutoff, in our DFT code, 5 runs (106 atoms): 1,445 to 8,060 s each on 16 vCPUs (AMD EPYC, AMD EPYC 9755, Intel Xeon).", "searches for saddles and their ends with a learned potential, and not DFT, 4 runs (106 atoms): 260 to 625 s each on one shared H100.", "saddles from proposed paths, in r²SCAN at the searches' cutoff, in our DFT code, 2 runs (106 atoms): 6,707 to 19,965 s each on 8 vCPUs (Intel Xeon).", "single points in r²SCAN, with the search for lower states, in our DFT code, 8 runs (105 to 106 atoms): 40 to 291 s each on 8 vCPUs (AMD EPYC, AMD EPYC 9755).", "single points in r²SCAN, then r²SCAN+rVV10, then PBEsol, with the search for lower states, in our DFT code, 5 runs (106 atoms): 72 to 112 s each on 8 vCPUs (AMD EPYC, AMD EPYC 9755, Intel Xeon).", "single points in HSE06, then DD-PBE0, with the search for lower states, in our DFT code, 5 runs (106 atoms): 14 to 15 s each on one H100.", "relaxations of the film with the guest taken out, in r²SCAN at the searches' cutoff, in our DFT code, 2 runs (105 atoms): 121 to 378 s each on 4 vCPUs (AMD EPYC 9755, Intel Xeon).", "bands that could complete a lower chain, in r²SCAN at the searches' cutoff, in our DFT code (106 atoms): 37 s on one H100."]}